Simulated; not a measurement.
{"formula": "BaLaAlO4", "space_group": "P2_1/m", "property": "effective masses", "method": {"name": "r²SCAN without spin–orbit coupling or phonons, as the bare bands' conductivity masses, averaged over each edge's carriers at 300 K", "program": "The DFT code and BoltzTraP2 26.3.1", "known_error": "In our tests against HSE06 with spin–orbit coupling, r²SCAN's mean masses were 8% off for the electrons of 12 semiconductors and 13% off for the holes of nine, which were mostly too light."}, "notes": ["A carrier's mass is the harmonic mean over directions.", "The distance to the next band is the least at one k-point, among the states within 0.1 eV of the edge.", "Coordinates of k are in the reciprocal axes of the conventional cell.", "The remaining notes are on the crystal's structure and ground state.", "The gap in r²SCAN is typically 20 to 30% too narrow, by our tests."], "structure": {"cell": {"a": 5.806, "b": 5.826, "c": 7.247, "beta": 108.35}, "sites": [["Ba", "2e", 0.2023, 0.25, 0.4266], ["La", "2e", 0.291, 0.25, 0.9592], ["Al", "2e", 0.7421, 0.25, 0.8152], ["O", "2e", 0.9339, 0.25, 0.6695], ["O", "2e", 0.9304, 0.25, 0.0592], ["O", "4f", 0.4603, 0.5168, 0.2199]], "relaxed_in": "r²SCAN", "starting_structure": "a calculated one from the Alexandria database"}, "values": {"electron_mass_mₑ": 1.3, "electron_masses_by_direction_mₑ": {"along c": 0.68, "along b": 1.2, "normal to the bc plane": 9.9}, "electron_density_of_states_mass_mₑ": 2.1, "effective_density_of_conduction_states_at_300_K_per_cm3": 7.7e+19, "conduction_bottom_at": "zone-boundary point k = (0.5, 0, 0)", "distance_to_the_next_conduction_band_eV": 0.71, "hole_mass_mₑ": 2.5, "hole_masses_by_direction_mₑ": {"along b": 0.94, "at 8° from the normal to the bc plane": 10, "at 8° from c": 29}, "hole_density_of_states_mass_mₑ": 4.8, "effective_density_of_valence_states_at_300_K_per_cm3": 2.6e+20, "valence_top_at": "Γ", "distance_to_the_next_valence_band_eV": 0.22}, "ground_state": {"method": "r²SCAN", "program": "dft", "energy_above_hull_meV_per_atom": 96, "magnetic_order": "none"}, "notes_on_the_results": {"notes": ["The remaining notes are on the crystal's structure and ground state.", "The crystal lies 96 meV per atom above another structure of this formula, one from the Materials Project in space group P2_12_12_1."]}, "run_times": {"this_property": ["r²SCAN single point with band energies, 5 runs (14 atoms, 40 k-points): from 8 s (bands at 77 k-points) to 15 s (bands at 320 k-points) on 16 vCPUs (AMD EPYC), summing to 59 s.", "BoltzTraP2, band interpolation and Boltzmann transport (14 atoms, 5 bands, 592 irreducible k-points): 7 s on 4 vCPUs (AMD EPYC).", "Together these used 16 vCPU-minutes."]}}